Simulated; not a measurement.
{"material": "ZrO2 with uncompensated vacancies on 3.12% of the O sites, stress-free", "series": ["ZrO2 with n uncompensated anion vacancies, in a cell of 32 formula units, stress-free: the number n changes", "Fluorite oxides with 2 uncompensated anion vacancies, in a cell of 32 formula units, stress-free: the host changes"], "method": "Plane-wave PAW DFT in our DFT code, with static nuclei, in a neutral periodic cell of 32 formula units, Zr32O62. Structures were searched with the learned potential PET-MAD, which also proposed the steps, and relaxed on r²SCAN+rVV10's forces at the k-point (¼, ¼, ¼). Values in r²SCAN, PBEsol and LDA are each relaxed again in that functional, on its own lattice, and HSE06's are single points on the r²SCAN+rVV10 structures. Energies, gaps and charges are taken on four k-points that include Γ, after a search for lower electronic states, which also tries spin in the main method, and in the others if the gap is narrow. A gap is between the last filled and the first empty level there, a defect's included. The smooth cutoff is centred at 570 eV, or 510 eV in HSE06. The cell's edges are free and its angles held, but for the monoclinic phase's own. The polar phase's long axis is a, its polar and spacer layers alternate along b, and its polar axis is c. Space groups are those of the pure oxides. Each phase was tested for a plateau by relaxing its atoms further, towards 0.001 eV/Å, and then its cell if they moved, and any fall of over 0.5 meV per formula unit was kept. Coordinations are Hoppe's effective ones, with their weighted bond lengths. Uncompensated vacancies were put in one at a time, and r²SCAN+rVV10 tried each on every distinct site of each stress-free phase. The search for the tetragonal phase leans against forms in which Hf and Zr lose their eighth bond, and of two searches for a sevenfold phase, one that keeps it whole is preferred to one that half collapses. Two cells' levels are lined up by the mean electrostatic potential at their O atoms. There is no vibrational, surface or interface energy.", "known_errors": ["The checks against measurements give mean differences, for r²SCAN+rVV10 unless another method is named. Our marks were set beforehand. A value's is in brackets, and changes between compositions or stresses have to be within 50% of their size, with 80% going the right way.", "The polar phase's lattice constants, against measured ones of HfO2 with Ce, Y or Zr and of ZrO2: 0.6% off on 16 values (mark 1%). This met our marks.", "The HSE06 gap, against a film of Hf0.5Zr0.5O2: 6% too high on 1 value (mark 10%). This met our marks.", "The tetragonal phase's energy over the monoclinic's at 0 K, against the heats of that change in hot HfO2 and ZrO2: 28% too high on 2 values (mark 30%); the change is 98% off. This missed our marks.", "Whether the dopants with which one lab found a high remanent polarisation (Y, La, Sr, Ba, Nd, Sm and Er) favour polar over monoclinic HfO2, at 6.25%, more than those with a low one (Al, Ga, In, Mg, Co and Ni): 42 of 42 pairs go the right way. This met our marks. The order within either group wasn't tested.", "Which way HfO2's phases move with more Y, Sr, Ba, Mg or Ce, against experiment: 5 of 6 go the right way. This met our marks. The wrong one is Mg's.", "Other dopants weren't checked, nor the effects of vacancies or strain.", "VASP's r²SCAN+rVV10 differs by 6% on 23 energies (of 36 meV per formula unit on average).", "In undoped crystals, on 33 energies (of 47 meV per formula unit on average), the differences from the RPA are 6% for r²SCAN+rVV10, 33% for r²SCAN, 13% for PBEsol, 35% for LDA and 50% for HSE06.", "A doped cell's stress-free phases are searched twice, the second time harder. So a lower form may remain.", "Another quasi-random arrangement of the dopants changed 84 energies between phases by 24% on average, and 28 meV per formula unit at most."], "energy_over_the_polar_phase_meV_per_formula_unit": {"monoclinic (P2₁/c)": {"r²SCAN+rVV10": -26.6, "r²SCAN": -42.7, "PBEsol": -43.2, "LDA": -31.1, "HSE06": -53.9, "methods_agree_on_the_sign": "yes"}, "antipolar orthorhombic (Pbca)": {"r²SCAN+rVV10": -16.1, "r²SCAN": -12.5, "PBEsol": -14.0, "LDA": -15.9, "HSE06": -10.1, "methods_agree_on_the_sign": "yes"}, "tetragonal (P4₂/nmc)": {"r²SCAN+rVV10": 18.7, "r²SCAN": 22.5, "PBEsol": 20.1, "LDA": 3.5, "HSE06": 23.3, "methods_agree_on_the_sign": "yes"}}, "lowest_of_these": {"r²SCAN+rVV10": "monoclinic", "r²SCAN": "monoclinic", "PBEsol": "monoclinic", "LDA": "monoclinic", "HSE06": "monoclinic"}, "changes": {"from": "ZrO2, stress-free", "the monoclinic (P2₁/c) phase's energy over the polar phase's, in meV per formula unit": {"r²SCAN+rVV10": 7.6, "r²SCAN": 7.7, "PBEsol": 9.5, "LDA": 8.4, "HSE06": 8.8, "methods_agree_on_the_sign": "yes"}, "the antipolar orthorhombic (Pbca) phase's energy over the polar phase's, in meV per formula unit": {"r²SCAN+rVV10": -2.3, "r²SCAN": -2.5, "PBEsol": -2.8, "LDA": -2.7, "HSE06": -2.7, "methods_agree_on_the_sign": "yes"}, "the tetragonal (P4₂/nmc) phase's energy over the polar phase's, in meV per formula unit": {"r²SCAN+rVV10": -8.1, "r²SCAN": -7.9, "PBEsol": -5.9, "LDA": -6.6, "HSE06": -8.4, "methods_agree_on_the_sign": "yes"}, "the polar phase's gap, in eV": {"r²SCAN+rVV10": -2.8, "r²SCAN": -2.82, "PBEsol": -2.59, "LDA": -2.64, "HSE06": -3.3, "methods_agree_on_the_sign": "yes"}, "the polar phase's last filled and first empty levels, in eV": {"HSE06": [3.11, -0.19]}}, "phases": {"polar orthorhombic (Pca2₁)": {"search": "The last vacancy had 62 distinct sites, and r²SCAN+rVV10 refined 6.", "r²SCAN+rVV10": {"a_b_c_A": [5.269, 5.063, 5.064], "volume_per_cation_site_A3": 33.77, "by_element": {"Zr": {"coordination": 6.5, "bond_A": 2.144, "bader_charge_e": 2.61}, "O": {"coordination": 3.4, "bond_A": 2.143, "bader_charge_e": -1.35}}, "mean_anion_shifts_from_fluorite_A": {"tetragonal_along_a": 0.368, "polar_along_c": 0.306, "antipolar_along_c": 0.299}, "rms_shift_from_the_pure_phase_A": 0.04}, "r²SCAN": {"a_b_c_A": [5.282, 5.074, 5.079]}, "PBEsol": {"a_b_c_A": [5.254, 5.052, 5.05]}, "LDA": {"a_b_c_A": [5.212, 5.017, 5.008]}, "gap_eV": {"r²SCAN+rVV10": 1.6, "r²SCAN": 1.58, "PBEsol": 1.28, "LDA": 1.26, "HSE06": 2.22}, "lowest_sites_found": [{"what": "anion vacancy", "bonded_sites": ["Zr", "Zr", "Zr", "Zr"], "nearest_vacancy_A": 3.5}, {"what": "anion vacancy", "bonded_sites": ["Zr", "Zr", "Zr", "Zr"], "nearest_vacancy_A": 3.5}]}, "monoclinic (P2₁/c)": {"search": "The last vacancy had 60 distinct sites, and r²SCAN+rVV10 refined 6.", "r²SCAN+rVV10": {"a_b_c_A": [5.276, 5.123, 5.233], "angles_deg": [90.0, 90.0, 99.0], "volume_per_cation_site_A3": 34.92, "by_element": {"Zr": {"coordination": 6.5, "bond_A": 2.141, "bader_charge_e": 2.61}, "O": {"coordination": 3.4, "bond_A": 2.141, "bader_charge_e": -1.34}}}, "r²SCAN": {"a_b_c_A": [5.319, 5.15, 5.225], "angles_deg": [90.0, 90.0, 99.3]}, "PBEsol": {"a_b_c_A": [5.283, 5.123, 5.211], "angles_deg": [90.0, 90.0, 99.5]}, "LDA": {"a_b_c_A": [5.226, 5.08, 5.183], "angles_deg": [90.0, 90.0, 99.4]}, "gap_eV": {"r²SCAN+rVV10": 0.98, "r²SCAN": 0.98, "PBEsol": 0.62, "LDA": 0.56, "HSE06": 1.52}, "last_filled_and_first_empty_levels'_shifts_from_the_polar_phase_eV": {"HSE06": [0.59, -0.11]}, "lowest_sites_found": [{"what": "anion vacancy", "bonded_sites": ["Zr", "Zr", "Zr", "Zr"], "nearest_vacancy_A": 4.3}, {"what": "anion vacancy", "bonded_sites": ["Zr", "Zr", "Zr"], "nearest_vacancy_A": 4.3}]}, "antipolar orthorhombic (Pbca)": {"search": "The last vacancy had 56 distinct sites, and r²SCAN+rVV10 refined 6.", "r²SCAN+rVV10": {"a_b_c_A": [5.261, 5.033, 5.064], "volume_per_cation_site_A3": 33.52, "by_element": {"Zr": {"coordination": 6.6, "bond_A": 2.146, "bader_charge_e": 2.61}, "O": {"coordination": 3.4, "bond_A": 2.144, "bader_charge_e": -1.35}}}, "r²SCAN": {"a_b_c_A": [5.269, 5.047, 5.081]}, "PBEsol": {"a_b_c_A": [5.248, 5.022, 5.052]}, "LDA": {"a_b_c_A": [5.212, 4.987, 5.009]}, "gap_eV": {"r²SCAN+rVV10": 1.33, "r²SCAN": 1.32, "PBEsol": 0.99, "LDA": 0.95, "HSE06": 1.92}, "last_filled_and_first_empty_levels'_shifts_from_the_polar_phase_eV": {"HSE06": [0.14, -0.15]}, "lowest_sites_found": [{"what": "anion vacancy", "bonded_sites": ["Zr", "Zr", "Zr", "Zr"], "nearest_vacancy_A": 5.6}, {"what": "anion vacancy", "bonded_sites": ["Zr", "Zr", "Zr", "Zr"], "nearest_vacancy_A": 5.6}]}, "tetragonal (P4₂/nmc)": {"search": "The last vacancy had 27 distinct sites, and r²SCAN+rVV10 refined 6.", "r²SCAN+rVV10": {"a_b_c_A": [5.19, 5.077, 5.077], "volume_per_cation_site_A3": 33.44, "by_element": {"Zr": {"coordination": 6.5, "bond_A": 2.156, "bader_charge_e": 2.62}, "O": {"coordination": 3.4, "bond_A": 2.155, "bader_charge_e": -1.35}}, "rms_shift_from_the_pure_phase_A": 0.05, "share_of_Hf_and_Zr_with_eight_bonds_of_those_that_vacancies_allow": 1}, "r²SCAN": {"a_b_c_A": [5.213, 5.087, 5.087]}, "PBEsol": {"a_b_c_A": [5.166, 5.064, 5.064]}, "LDA": {"a_b_c_A": [5.102, 5.027, 5.026]}, "gap_eV": {"r²SCAN+rVV10": 1.31, "r²SCAN": 1.32, "PBEsol": 0.95, "LDA": 0.8, "HSE06": 1.9}, "last_filled_and_first_empty_levels'_shifts_from_the_polar_phase_eV": {"HSE06": [0.49, 0.17]}, "lowest_sites_found": [{"what": "anion vacancy", "bonded_sites": ["Zr", "Zr", "Zr", "Zr"], "nearest_vacancy_A": 4.4}, {"what": "anion vacancy", "bonded_sites": ["Zr", "Zr", "Zr", "Zr"], "nearest_vacancy_A": 4.4}]}, "non-polar orthorhombic (Pbcn)": {"not_found": "The Pbcn phase wasn't found with fewer vacancies, so there was no cell to put these in."}}, "r²SCAN+rVV10_structure_of_the_polar_phase": {"cell_A": [[10.537, 0.0, 0.0], [0.0, 10.126, 0.0], [0.0, 0.0, 10.128]], "fractional_positions": {"Zr": "0.0173 0.0075 0.0026; 0.0169 0.0092 0.4983; 0.9815 0.2447 0.2522; 0.9845 0.2410 0.7507; 0.0153 0.5088 0.9990; 0.0160 0.5102 0.5009; 0.9850 0.7428 0.2494; 0.9850 0.7418 0.7510; 0.2383 0.0112 0.2474; 0.2340 0.0077 0.7489; 0.2645 0.2408 0.0004; 0.2643 0.2409 0.4954; 0.2340 0.5088 0.2500; 0.2345 0.5075 0.7496; 0.2658 0.7408 0.9996; 0.2652 0.7426 0.4996; 0.5165 0.0082 0.0005; 0.5165 0.0061 0.5011; 0.4836 0.2424 0.2515; 0.4831 0.2406 0.7488; 0.5154 0.5075 0.9999; 0.5148 0.5081 0.5000; 0.4835 0.7406 0.2486; 0.4849 0.7404 0.7509; 0.7341 0.0080 0.2506; 0.7352 0.0088 0.7507; 0.7659 0.2413 0.9997; 0.7646 0.2413 0.5017; 0.7335 0.5100 0.2501; 0.7346 0.5082 0.7505; 0.7658 0.7412 0.9997; 0.7659 0.7409 0.5009", "O": "0.1206 0.1462 0.3675; 0.1321 0.1452 0.6263; 0.1168 0.1467 0.8842; 0.0665 0.4081 0.1790; 0.1837 0.4139 0.4326; 0.0651 0.4112 0.6831; 0.1847 0.4107 0.9328; 0.1324 0.6447 0.1256; 0.1166 0.6467 0.3753; 0.1336 0.6452 0.6256; 0.1167 0.6432 0.8753; 0.0663 0.9152 0.1859; 0.1867 0.9149 0.4375; 0.0646 0.9119 0.6828; 0.1839 0.9084 0.9293; 0.3826 0.1034 0.1326; 0.3818 0.1055 0.6184; 0.3666 0.1038 0.8754; 0.3106 0.3354 0.1854; 0.4336 0.3360 0.4336; 0.3163 0.3385 0.6847; 0.4356 0.3360 0.9360; 0.3824 0.6032 0.1253; 0.3668 0.6053 0.3755; 0.3837 0.6062 0.6252; 0.3670 0.6046 0.8753; 0.3154 0.8367 0.1814; 0.4327 0.8417 0.4284; 0.3165 0.8399 0.6823; 0.4351 0.8383 0.9333; 0.6351 0.1438 0.1259; 0.6110 0.1411 0.3758; 0.6334 0.1441 0.6263; 0.6164 0.1443 0.8758; 0.5632 0.4140 0.1842; 0.6833 0.4095 0.4320; 0.5656 0.4098 0.6826; 0.6843 0.4105 0.9326; 0.6332 0.6452 0.1253; 0.6159 0.6445 0.3763; 0.6334 0.6432 0.6256; 0.6170 0.6439 0.8755; 0.5665 0.9099 0.1817; 0.6858 0.9097 0.4319; 0.5655 0.9103 0.6840; 0.6844 0.9111 0.9330; 0.8891 0.1094 0.1260; 0.8650 0.1067 0.3763; 0.8836 0.1050 0.6257; 0.8669 0.1051 0.8760; 0.8135 0.3407 0.1823; 0.9344 0.3394 0.4350; 0.8158 0.3384 0.6827; 0.9332 0.3402 0.9310; 0.8834 0.6059 0.1259; 0.8667 0.6064 0.3758; 0.8836 0.6057 0.6263; 0.8664 0.6052 0.8756; 0.8169 0.8410 0.1815; 0.9351 0.8401 0.4329; 0.8152 0.8384 0.6838; 0.9356 0.8365 0.9345"}}, "run_times": ["one phase's search with PET-MAD, and its r²SCAN+rVV10 relaxations in our DFT code, 5 runs (96 atoms): 53 to 155 s each on 4 vCPUs (AMD EPYC).", "r²SCAN+rVV10 single points in our DFT code with a vacancy on each distinct site, and relaxations with steps from PET-MAD, 8 runs (94 to 95 atoms): 290 to 2,438 s each on 4 vCPUs (AMD EPYC).", "tighter r²SCAN+rVV10 relaxations of the phases in our DFT code, 4 runs (94 atoms): 68 to 98 s each on 8 vCPUs (Intel Xeon).", "r²SCAN+rVV10 single points in our DFT code, with a search for lower electronic states and Bader charges (94 atoms): 1,013 s on 16 vCPUs (AMD EPYC).", "the phases, bands and saddle relaxed again in r²SCAN, in our DFT code, with steps from PET-MAD (94 atoms): 16,492 s on 8 vCPUs (AMD EPYC).", "tighter r²SCAN relaxations of the phases in our DFT code (94 atoms): 201 s on 8 vCPUs (AMD EPYC).", "r²SCAN single points in our DFT code, with a search for lower electronic states (94 atoms): 852 s on 16 vCPUs (AMD EPYC).", "the phases, bands and saddle relaxed again in PBEsol, in our DFT code, with steps from PET-MAD (94 atoms): 5,918 s on 8 vCPUs (AMD EPYC).", "tighter PBEsol relaxations of the phases in our DFT code (94 atoms): 201 s on 8 vCPUs (Intel Xeon).", "PBEsol single points in our DFT code, with a search for lower electronic states (94 atoms): 138 s on 16 vCPUs (AMD EPYC).", "the phases, bands and saddle relaxed again in LDA, in our DFT code, with steps from PET-MAD (94 atoms): 5,032 s on 8 vCPUs (AMD EPYC).", "tighter LDA relaxations of the phases in our DFT code (94 atoms): 161 s on 8 vCPUs (Intel Xeon).", "LDA single points in our DFT code, with a search for lower electronic states (94 atoms): 344 s on 16 vCPUs (AMD EPYC).", "HSE06 single points in our DFT code, with a search for lower electronic states (94 atoms): 205 s on one H200."]}